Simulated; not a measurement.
{"formula": "BaY2CuO5", "space_group": "Pnma", "property": "formation and cohesive energy", "units": {"formation energy": "eV per atom", "cohesive energy": "eV per atom"}, "notes": ["The measured volume is a single paper's, mostly at room temperature, and other papers' can differ from it by 1 or 2%.", "These energies are for 0 K, without zero-point motion, and without spin–orbit coupling unless their method names it.", "The starting structure is a measured one from the Crystallography Open Database, with 36 atoms in the primitive cell.", "The ground states with a U are in r²SCAN+U (U = 3 eV on Cu).", "Each ground state has the lowest of a few collinear magnetic orders, which needn't be the real crystal's.", "A method without structure_from relaxed the crystal itself. Its time sums all of its runs on this crystal, with any search of magnetic orders. A method with structure_from starts from that ground state, whose runs its time leaves out, and so does one with relaxed_again_from, which then relaxes the crystal by its own method. Runs on elements and free atoms, which many crystals share, are mostly left out too. Machines differ, so like runs' times can differ severalfold. K-points are counted before symmetry."], "calculated": {"the local density approximation": [{"method": "LDA", "program": "dft", "notes": ["Its PAW files were made for PBE, and in tests two programs' LDA formation energies typically differed by 0.01 eV per atom, and by 0.02 in oxides."], "values": {"formation energy": -3.052}, "volume_above_measured_percent": -5.0, "magnetic_order": "antiferromagnetic", "vCPU_hours": 4.0, "longest_run": "LDA single point with band energies (72 atoms, 54 k-points, bands at 64 k-points, spin-polarised): 3.5 min on 16 vCPUs (Intel Xeon)"}], "GGAs": [{"method": "BLYP", "program": "dft", "values": {"formation energy": -2.815}, "volume_above_measured_percent": 6.8, "magnetic_order": "antiferromagnetic", "vCPU_hours": 4.1, "longest_run": "BLYP single point with band energies (72 atoms, 45 k-points, bands at 48 k-points, spin-polarised): 3.2 min on 16 vCPUs (Intel Xeon)"}, {"method": "PBE", "program": "dft", "values": {"formation energy": -2.689}, "volume_above_measured_percent": 2.6, "magnetic_order": "antiferromagnetic", "vCPU_hours": 4.0, "longest_run": "PBE single point with band energies (72 atoms, 48 k-points, bands at 48 k-points, spin-polarised): 2.5 min on 16 vCPUs (Intel Xeon)"}, {"method": "PBEsol", "program": "dft", "values": {"formation energy": -2.79}, "volume_above_measured_percent": -2.0, "magnetic_order": "antiferromagnetic", "vCPU_hours": 6.0, "longest_run": "PBEsol single point with band energies (72 atoms, 48 k-points, bands at 45 k-points, spin-polarised): 8.3 min on 16 vCPUs (Intel Xeon)"}, {"method": "revPBE", "program": "dft", "values": {"formation energy": -2.533}, "volume_above_measured_percent": 5.1, "magnetic_order": "antiferromagnetic", "vCPU_hours": 4.0, "longest_run": "revPBE single point with band energies (72 atoms, 45 k-points, bands at 48 k-points, spin-polarised): 2.2 min on 16 vCPUs (Intel Xeon)"}, {"method": "RPBE", "program": "dft", "values": {"formation energy": -2.516}, "volume_above_measured_percent": 6.1, "magnetic_order": "antiferromagnetic", "vCPU_hours": 4.8, "longest_run": "RPBE single point with band energies (72 atoms, 45 k-points, bands at 48 k-points, spin-polarised): 3.2 min on 16 vCPUs (Intel Xeon)"}], "GGAs with dispersion forces": [{"method": "PBE+D3", "program": "dft", "values": {"formation energy": -2.777}, "volume_above_measured_percent": 0.0, "magnetic_order": "antiferromagnetic", "vCPU_hours": 3.7, "longest_run": "PBE+D3 single point with band energies (72 atoms, 48 k-points, bands at 48 k-points, spin-polarised): 1.7 min on 16 vCPUs (AMD EPYC)"}, {"method": "revPBE+D3", "program": "dft", "values": {"formation energy": -2.697}, "volume_above_measured_percent": 0.1, "magnetic_order": "antiferromagnetic", "vCPU_hours": 3.8, "longest_run": "revPBE+D3 single point with band energies (72 atoms, 48 k-points, bands at 56 k-points, spin-polarised): 2.6 min on 16 vCPUs (Intel Xeon)"}], "meta-GGAs": [{"method": "r²SCAN", "program": "dft", "values": {"formation energy": -2.987, "cohesive energy": 6.14}, "volume_above_measured_percent": 0.2, "magnetic_order": "antiferromagnetic", "vCPU_hours": 4.3, "longest_run": "r²SCAN single point with band energies (72 atoms, 48 k-points, bands at 55 k-points, spin-polarised): 3.9 min on 16 vCPUs (Intel Xeon)", "notes_on_the_results": {"notes": ["Its formation energy is from bcc Ba (space group Im-3m), hcp Y (space group P6_3/mmc, ferromagnetic in r²SCAN, unlike the real metal; the moments lower it by about 40 meV per atom), fcc Cu (space group Fm-3m) and O₂ molecules."]}}, {"method": "r²SCAN+D3", "program": "dft", "values": {"formation energy": -3.033}, "volume_above_measured_percent": -0.9, "magnetic_order": "antiferromagnetic", "vCPU_hours": 6.0, "longest_run": "r²SCAN+D3 single point with band energies (72 atoms, 48 k-points, bands at 55 k-points, spin-polarised): 7.1 min on 16 vCPUs (Intel Xeon)", "notes_on_the_results": {"notes": ["Its formation energy is from bcc Ba (space group Im-3m), hcp Y (space group P6_3/mmc, ferromagnetic in r²SCAN+D3, unlike the real metal; the moments lower it by about 40 meV per atom), fcc Cu (space group Fm-3m) and O₂ molecules."]}}, {"method": "r²SCAN+D4", "program": "dft", "values": {"formation energy": -3.032}, "volume_above_measured_percent": -0.6, "magnetic_order": "antiferromagnetic", "vCPU_hours": 4.3, "longest_run": "r²SCAN+D4 single point with band energies (72 atoms, 48 k-points, bands at 32 k-points, spin-polarised): 2.6 min on 16 vCPUs (Intel Xeon)", "notes_on_the_results": {"notes": ["Its formation energy is from bcc Ba (space group Im-3m), hcp Y (space group P6_3/mmc, ferromagnetic in r²SCAN+D4, unlike the real metal; the moments lower it by about 40 meV per atom), fcc Cu (space group Fm-3m) and O₂ molecules."]}}, {"method": "r²SCAN+rVV10", "program": "dft", "values": {"formation energy": -3.056, "cohesive energy": 6.31}, "volume_above_measured_percent": -0.9, "magnetic_order": "antiferromagnetic", "vCPU_hours": 3.8, "longest_run": "r²SCAN+rVV10 single point with band energies (72 atoms, 48 k-points, bands at 32 k-points, spin-polarised): 2.9 min on 16 vCPUs (Intel Xeon)", "notes_on_the_results": {"notes": ["Its formation energy is from bcc Ba (space group Im-3m), hcp Y (space group P6_3/mmc, ferromagnetic in r²SCAN+rVV10, unlike the real metal; the moments lower it by about 40 meV per atom), fcc Cu (space group Fm-3m) and O₂ molecules."]}}], "functionals with a Hubbard U": [{"method": "r²SCAN+U", "program": "dft", "is_fitted_to_such_measurements": true, "notes": ["The reference energies of O₂, F₂, Cl₂ and each metal with a U, and most values of U, were fitted to measured formation enthalpies, which may have included this crystal's."], "values": {"formation energy": -3.067}, "volume_above_measured_percent": 0.3, "magnetic_order": "antiferromagnetic", "vCPU_hours": 4.8, "longest_run": "r²SCAN+U single point with band energies (72 atoms, 48 k-points, bands at 46 k-points, spin-polarised): 3.0 min on 16 vCPUs (AMD EPYC)", "notes_on_the_results": {"notes": ["Its formation energy is from bcc Ba (space group Im-3m), hcp Y (space group P6_3/mmc, ferromagnetic in r²SCAN, unlike the real metal; the moments lower it by about 40 meV per atom), Cu's fitted energy and O₂'s fitted energy."]}}], "hybrid functionals": [{"method": "B3LYP", "program": "dft", "values": {"formation energy": -2.984}, "volume_above_measured_percent": 3.4, "magnetic_order": "antiferromagnetic", "vCPU_hours": 15, "longest_run": "r²SCAN single point with band energies (72 atoms, 48 k-points, bands at 47 k-points, spin-polarised): 8.1 min on 16 vCPUs (Intel Xeon)", "notes_on_the_results": {"notes": ["Its formation energy is from bcc Ba (space group Im-3m), hcp Y (space group P6_3/mmc, antiferromagnetic in the lowest state that our search found in B3LYP, unlike the real metal), fcc Cu (space group Fm-3m) and O₂ molecules."]}}, {"method": "HSE06", "program": "dft", "values": {"formation energy": -2.83}, "volume_above_measured_percent": -0.2, "magnetic_order": "antiferromagnetic", "vCPU_hours": 15, "longest_run": "HSE06 single point (72 atoms, 3 k-points, spin-polarised): 9.3 min on 32 vCPUs (AMD EPYC)", "notes_on_the_results": {"notes": ["Its formation energy is from bcc Ba (space group Im-3m), hcp Y (space group P6_3/mmc, ferromagnetic in the lowest state that our search found in HSE06, unlike the real metal; the moments lower it by about 50 meV per atom), fcc Cu (space group Fm-3m) and O₂ molecules."]}}, {"method": "HSE06+D3", "program": "dft", "values": {"formation energy": -2.953}, "volume_above_measured_percent": -3.4, "magnetic_order": "antiferromagnetic", "vCPU_hours": 13, "longest_run": "HSE06+D3 single point (72 atoms, 3 k-points, spin-polarised): 7.4 min on 32 vCPUs (Intel Xeon)", "notes_on_the_results": {"notes": ["Its formation energy is from bcc Ba (space group Im-3m), hcp Y (space group P6_3/mmc, antiferromagnetic in the lowest state that our search found in HSE06+D3, unlike the real metal), fcc Cu (space group Fm-3m) and O₂ molecules."]}}, {"method": "HSEsol", "program": "dft", "values": {"formation energy": -2.931}, "volume_above_measured_percent": -3.1, "magnetic_order": "antiferromagnetic", "vCPU_hours": 41, "longest_run": "HSEsol relaxation (36 atoms, 6 k-points, spin-polarised, 8 steps): 30 min on 16 vCPUs (Intel Xeon)", "notes_on_the_results": {"notes": ["Its formation energy is from bcc Ba (space group Im-3m), hcp Y (space group P6_3/mmc, ferromagnetic in the lowest state that our search found in HSEsol, unlike the real metal), fcc Cu (space group Fm-3m) and O₂ molecules."]}}, {"method": "PBE0", "program": "dft", "values": {"formation energy": -2.853}, "volume_above_measured_percent": -0.2, "magnetic_order": "antiferromagnetic", "vCPU_hours": 14, "longest_run": "r²SCAN single point with band energies (72 atoms, 48 k-points, bands at 55 k-points, spin-polarised): 9.4 min on 16 vCPUs (Intel Xeon)", "notes_on_the_results": {"notes": ["Its formation energy is from bcc Ba (space group Im-3m), hcp Y (space group P6_3/mmc, ferromagnetic in the lowest state that our search found in PBE0, unlike the real metal), fcc Cu (space group Fm-3m) and O₂ molecules."]}}, {"method": "r²SCAN0", "program": "dft", "values": {"formation energy": -3.061}, "volume_above_measured_percent": -1.2, "magnetic_order": "antiferromagnetic", "vCPU_hours": 12, "longest_run": "r²SCAN0 single point (72 atoms, 3 k-points, spin-polarised): 7.1 min on 32 vCPUs (Intel Xeon)", "notes_on_the_results": {"notes": ["Its formation energy is from bcc Ba (space group Im-3m), hcp Y (space group P6_3/mmc, antiferromagnetic in the lowest state that our search found in r²SCAN0, unlike the real metal), fcc Cu (space group Fm-3m) and O₂ molecules."]}}, {"method": "r²SCANh", "program": "dft", "values": {"formation energy": -3.016}, "volume_above_measured_percent": -0.4, "magnetic_order": "antiferromagnetic", "vCPU_hours": 16, "longest_run": "r²SCANh single point (72 atoms, 3 k-points, spin-polarised): 11 min on 32 vCPUs (Intel Xeon)", "notes_on_the_results": {"notes": ["Its formation energy is from bcc Ba (space group Im-3m), hcp Y (space group P6_3/mmc, ferromagnetic in the lowest state that our search found in r²SCANh, unlike the real metal; the moments lower it by about 75 meV per atom), fcc Cu (space group Fm-3m) and O₂ molecules."]}}]}}